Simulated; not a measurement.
{"series": "on several surfaces: first GaMe₃ binds at X–H and loses Me as CH₄; and in this step NH₃ replaces the grafted group's Me with NH₂, releasing CH₄", "what_changes": "the surface", "about": "These values are gathered from the members' own records, and the series may have further members that aren't given here. A pair of members is compared in the methods that have both. The methods disagree on it if two put it in opposite orders, each by more than any stated margin, and it's otherwise too close to tell if one is within that margin. Signs are counted likewise. A percentage is null where the mean size is within the margin. Agreement between methods doesn't show that they're right.", "quantities": [{"quantity": "the barrier from the lowest earlier minimum on the surface to the saddle, in eV", "methods_and_checks": [{"for": ["GaN(10-10), with one NH₂ on each top Ga and one H on each top N"], "about": "Plane-wave PAW DFT on slabs in the DFT code, with no zero-point terms. A learned potential proposed the structures, r²SCAN+rVV10 converged them, and any other method is a single point on those. This sort of step missed our check against measurements. Against 4 measured apparent activation energies, of silanes with silica's OH and of water with Al–CH₃, with zero-point terms added, r²SCAN+rVV10 was off by 0.27 eV on average (31% of their mean size), and too low in 2. On the same structures the error was 0.26 eV (30%) in HSE06-D3(BJ), 0.28 eV (33%) in rev-vdW-DF2, 0.48 eV (56%) in RPBE. Of 5 differences over 0.3 eV between those cases, r²SCAN+rVV10 had the right sign in 3, and was off by 0.45 eV (55%) on average. One reference was measured in supercritical CO₂, and one is our slope through two measured rates. No barrier of a metal precursor, or on a nitride, was checked. As a rough test of energies, one molecule's ligand exchanges in r²SCAN+rVV10 released this share of a whole cycle's measured heat, which includes the film's condensation: 72% for Al₂O₃. RPBE has no dispersion term, so can put a state that dispersion binds, as it does a large adsorbed molecule, far too high. The methods' agreement is therefore also counted without it."}, {"for": ["α-cristobalite SiO₂(101) with 4.9 single silanols per nm²", "β-Si₃N₄(0001) with 6.0 NH₂ and 6.0 NH per nm²"], "about": "Plane-wave PAW DFT on slabs in the DFT code, with no zero-point terms. A learned potential proposed the structures, r²SCAN+rVV10 converged them, and any other method is a single point on those. This sort of step missed our check against measurements. Against 4 measured apparent activation energies, of silanes with silica's OH and of water with Al–CH₃, with zero-point terms added, r²SCAN+rVV10 was off by 0.27 eV on average (31% of their mean size), and too low in 2. On the same structures the error was 0.26 eV (30%) in HSE06-D3(BJ), 0.28 eV (33%) in rev-vdW-DF2, 0.48 eV (56%) in RPBE. Of 5 differences over 0.3 eV between those cases, r²SCAN+rVV10 had the right sign in 3, and was off by 0.45 eV (55%) on average. One reference was measured in supercritical CO₂, and one is our slope through two measured rates. No barrier of a metal precursor, or on a nitride, was checked. As a rough test of energies, one molecule's ligand exchanges in r²SCAN+rVV10 released this share of a whole cycle's measured heat, which includes the film's condensation: 72% for Al₂O₃. RPBE has no dispersion term, so can put a state that dispersion binds, as it does a large adsorbed molecule, far too high. The methods' agreement is therefore also counted without it. A value “on a cluster” is a hybrid's on the slab, corrected to the named method on a cluster that is cut from it, and so isn't independent of that hybrid's."}], "members": [{"member": "GaN(10-10), with one NH₂ on each top Ga and one H on each top N", "r²SCAN+rVV10": 2.04, "HSE06-D3(BJ)": 2.13, "rev-vdW-DF2": 1.98, "RPBE": 2.03, "ωB97M-V": 2.22}, {"member": "α-cristobalite SiO₂(101) with 4.9 single silanols per nm²", "r²SCAN+rVV10": 1.27, "CCSD(T) on a cluster": 1.53, "HSE06-D3(BJ)": 1.38, "rev-vdW-DF2": 1.24, "RPBE": 1.42, "ωB97M-V": 1.49}, {"member": "β-Si₃N₄(0001) with 6.0 NH₂ and 6.0 NH per nm²", "r²SCAN+rVV10": 1.62, "CCSD(T) on a cluster": 1.77, "HSE06-D3(BJ)": 1.69, "rev-vdW-DF2": 1.56, "RPBE": 1.5, "ωB97M-V": 1.74}], "agreement": {"margin": 0.03, "all methods but RPBE and CCSD(T) on a cluster": {"on_each_member's_sign": {"agree": 3, "disagree": 0}, "on_each_pair's_order": {"agree": 3, "disagree": 0}}, "all methods": {"on_each_member's_sign": {"agree": 3, "disagree": 0}, "on_each_pair's_order": {"agree": 3, "disagree": 0}}, "HSE06-D3(BJ) against r²SCAN+rVV10": {"on_each_member's_sign": {"agree": 3, "disagree": 0}, "on_each_pair's_order": {"agree": 3, "disagree": 0}, "mean_difference": 0.09, "mean_absolute_difference_as_percent_of_the_mean_size": 5.5, "mean_absolute_difference_in_changes_between_members_as_percent_of_their_mean_size": 5.2}, "rev-vdW-DF2 against r²SCAN+rVV10": {"on_each_member's_sign": {"agree": 3, "disagree": 0}, "on_each_pair's_order": {"agree": 3, "disagree": 0}, "mean_difference": -0.05, "mean_absolute_difference_as_percent_of_the_mean_size": 3.0, "mean_absolute_difference_in_changes_between_members_as_percent_of_their_mean_size": 3.9}, "ωB97M-V against r²SCAN+rVV10": {"on_each_member's_sign": {"agree": 3, "disagree": 0}, "on_each_pair's_order": {"agree": 3, "disagree": 0}, "mean_difference": 0.173, "mean_absolute_difference_as_percent_of_the_mean_size": 10.5, "mean_absolute_difference_in_changes_between_members_as_percent_of_their_mean_size": 13.0}, "RPBE against r²SCAN+rVV10": {"on_each_member's_sign": {"agree": 3, "disagree": 0}, "on_each_pair's_order": {"agree": 3, "disagree": 0}, "mean_difference": 0.00667, "mean_absolute_difference_as_percent_of_the_mean_size": 5.7, "mean_absolute_difference_in_changes_between_members_as_percent_of_their_mean_size": 35.1}, "CCSD(T) on a cluster against r²SCAN+rVV10": {"on_each_member's_sign": {"agree": 2, "disagree": 0}, "on_each_pair's_order": {"agree": 1, "disagree": 0}, "mean_difference": 0.205, "mean_absolute_difference_as_percent_of_the_mean_size": 14.2, "mean_absolute_difference_in_changes_between_members_as_percent_of_their_mean_size": 31.4}}}, {"quantity": "the largest rise on the whole way from the reactants to the products, any desorption included, in eV", "methods_and_checks": [{"for": ["GaN(10-10), with one NH₂ on each top Ga and one H on each top N"], "about": "Plane-wave PAW DFT on slabs in the DFT code, with no zero-point terms. A learned potential proposed the structures, r²SCAN+rVV10 converged them, and any other method is a single point on those. This sort of step missed our check against measurements. Against 4 measured apparent activation energies, of silanes with silica's OH and of water with Al–CH₃, with zero-point terms added, r²SCAN+rVV10 was off by 0.27 eV on average (31% of their mean size), and too low in 2. On the same structures the error was 0.26 eV (30%) in HSE06-D3(BJ), 0.28 eV (33%) in rev-vdW-DF2, 0.48 eV (56%) in RPBE. Of 5 differences over 0.3 eV between those cases, r²SCAN+rVV10 had the right sign in 3, and was off by 0.45 eV (55%) on average. One reference was measured in supercritical CO₂, and one is our slope through two measured rates. No barrier of a metal precursor, or on a nitride, was checked. As a rough test of energies, one molecule's ligand exchanges in r²SCAN+rVV10 released this share of a whole cycle's measured heat, which includes the film's condensation: 72% for Al₂O₃. RPBE has no dispersion term, so can put a state that dispersion binds, as it does a large adsorbed molecule, far too high. The methods' agreement is therefore also counted without it."}, {"for": ["α-cristobalite SiO₂(101) with 4.9 single silanols per nm²", "β-Si₃N₄(0001) with 6.0 NH₂ and 6.0 NH per nm²"], "about": "Plane-wave PAW DFT on slabs in the DFT code, with no zero-point terms. A learned potential proposed the structures, r²SCAN+rVV10 converged them, and any other method is a single point on those. This sort of step missed our check against measurements. Against 4 measured apparent activation energies, of silanes with silica's OH and of water with Al–CH₃, with zero-point terms added, r²SCAN+rVV10 was off by 0.27 eV on average (31% of their mean size), and too low in 2. On the same structures the error was 0.26 eV (30%) in HSE06-D3(BJ), 0.28 eV (33%) in rev-vdW-DF2, 0.48 eV (56%) in RPBE. Of 5 differences over 0.3 eV between those cases, r²SCAN+rVV10 had the right sign in 3, and was off by 0.45 eV (55%) on average. One reference was measured in supercritical CO₂, and one is our slope through two measured rates. No barrier of a metal precursor, or on a nitride, was checked. As a rough test of energies, one molecule's ligand exchanges in r²SCAN+rVV10 released this share of a whole cycle's measured heat, which includes the film's condensation: 72% for Al₂O₃. RPBE has no dispersion term, so can put a state that dispersion binds, as it does a large adsorbed molecule, far too high. The methods' agreement is therefore also counted without it. A value “on a cluster” is a hybrid's on the slab, corrected to the named method on a cluster that is cut from it, and so isn't independent of that hybrid's."}], "members": [{"member": "GaN(10-10), with one NH₂ on each top Ga and one H on each top N", "r²SCAN+rVV10": 2.04, "HSE06-D3(BJ)": 2.13, "rev-vdW-DF2": 1.98, "RPBE": 2.03, "ωB97M-V": 2.22}, {"member": "α-cristobalite SiO₂(101) with 4.9 single silanols per nm²", "r²SCAN+rVV10": 1.27, "CCSD(T) on a cluster": 1.53, "HSE06-D3(BJ)": 1.38, "rev-vdW-DF2": 1.24, "RPBE": 1.42, "ωB97M-V": 1.49}, {"member": "β-Si₃N₄(0001) with 6.0 NH₂ and 6.0 NH per nm²", "r²SCAN+rVV10": 1.62, "CCSD(T) on a cluster": 1.77, "HSE06-D3(BJ)": 1.69, "rev-vdW-DF2": 1.56, "RPBE": 1.5, "ωB97M-V": 1.74}], "agreement": {"margin": 0.03, "all methods but RPBE and CCSD(T) on a cluster": {"on_each_member's_sign": {"agree": 3, "disagree": 0}, "on_each_pair's_order": {"agree": 3, "disagree": 0}}, "all methods": {"on_each_member's_sign": {"agree": 3, "disagree": 0}, "on_each_pair's_order": {"agree": 3, "disagree": 0}}, "HSE06-D3(BJ) against r²SCAN+rVV10": {"on_each_member's_sign": {"agree": 3, "disagree": 0}, "on_each_pair's_order": {"agree": 3, "disagree": 0}, "mean_difference": 0.09, "mean_absolute_difference_as_percent_of_the_mean_size": 5.5, "mean_absolute_difference_in_changes_between_members_as_percent_of_their_mean_size": 5.2}, "rev-vdW-DF2 against r²SCAN+rVV10": {"on_each_member's_sign": {"agree": 3, "disagree": 0}, "on_each_pair's_order": {"agree": 3, "disagree": 0}, "mean_difference": -0.05, "mean_absolute_difference_as_percent_of_the_mean_size": 3.0, "mean_absolute_difference_in_changes_between_members_as_percent_of_their_mean_size": 3.9}, "ωB97M-V against r²SCAN+rVV10": {"on_each_member's_sign": {"agree": 3, "disagree": 0}, "on_each_pair's_order": {"agree": 3, "disagree": 0}, "mean_difference": 0.173, "mean_absolute_difference_as_percent_of_the_mean_size": 10.5, "mean_absolute_difference_in_changes_between_members_as_percent_of_their_mean_size": 13.0}, "RPBE against r²SCAN+rVV10": {"on_each_member's_sign": {"agree": 3, "disagree": 0}, "on_each_pair's_order": {"agree": 3, "disagree": 0}, "mean_difference": 0.00667, "mean_absolute_difference_as_percent_of_the_mean_size": 5.7, "mean_absolute_difference_in_changes_between_members_as_percent_of_their_mean_size": 35.1}, "CCSD(T) on a cluster against r²SCAN+rVV10": {"on_each_member's_sign": {"agree": 2, "disagree": 0}, "on_each_pair's_order": {"agree": 1, "disagree": 0}, "mean_difference": 0.205, "mean_absolute_difference_as_percent_of_the_mean_size": 14.2, "mean_absolute_difference_in_changes_between_members_as_percent_of_their_mean_size": 31.4}}}, {"quantity": "the saddle's energy from the gas, in eV", "methods_and_checks": [{"for": ["GaN(10-10), with one NH₂ on each top Ga and one H on each top N"], "about": "Plane-wave PAW DFT on slabs in the DFT code, with no zero-point terms. A learned potential proposed the structures, r²SCAN+rVV10 converged them, and any other method is a single point on those. This sort of step missed our check against measurements. Against 4 measured apparent activation energies, of silanes with silica's OH and of water with Al–CH₃, with zero-point terms added, r²SCAN+rVV10 was off by 0.27 eV on average (31% of their mean size), and too low in 2. On the same structures the error was 0.26 eV (30%) in HSE06-D3(BJ), 0.28 eV (33%) in rev-vdW-DF2, 0.48 eV (56%) in RPBE. Of 5 differences over 0.3 eV between those cases, r²SCAN+rVV10 had the right sign in 3, and was off by 0.45 eV (55%) on average. One reference was measured in supercritical CO₂, and one is our slope through two measured rates. No barrier of a metal precursor, or on a nitride, was checked. As a rough test of energies, one molecule's ligand exchanges in r²SCAN+rVV10 released this share of a whole cycle's measured heat, which includes the film's condensation: 72% for Al₂O₃. RPBE has no dispersion term, so can put a state that dispersion binds, as it does a large adsorbed molecule, far too high. The methods' agreement is therefore also counted without it."}, {"for": ["α-cristobalite SiO₂(101) with 4.9 single silanols per nm²", "β-Si₃N₄(0001) with 6.0 NH₂ and 6.0 NH per nm²"], "about": "Plane-wave PAW DFT on slabs in the DFT code, with no zero-point terms. A learned potential proposed the structures, r²SCAN+rVV10 converged them, and any other method is a single point on those. This sort of step missed our check against measurements. Against 4 measured apparent activation energies, of silanes with silica's OH and of water with Al–CH₃, with zero-point terms added, r²SCAN+rVV10 was off by 0.27 eV on average (31% of their mean size), and too low in 2. On the same structures the error was 0.26 eV (30%) in HSE06-D3(BJ), 0.28 eV (33%) in rev-vdW-DF2, 0.48 eV (56%) in RPBE. Of 5 differences over 0.3 eV between those cases, r²SCAN+rVV10 had the right sign in 3, and was off by 0.45 eV (55%) on average. One reference was measured in supercritical CO₂, and one is our slope through two measured rates. No barrier of a metal precursor, or on a nitride, was checked. As a rough test of energies, one molecule's ligand exchanges in r²SCAN+rVV10 released this share of a whole cycle's measured heat, which includes the film's condensation: 72% for Al₂O₃. RPBE has no dispersion term, so can put a state that dispersion binds, as it does a large adsorbed molecule, far too high. The methods' agreement is therefore also counted without it. A value “on a cluster” is a hybrid's on the slab, corrected to the named method on a cluster that is cut from it, and so isn't independent of that hybrid's."}], "members": [{"member": "GaN(10-10), with one NH₂ on each top Ga and one H on each top N", "r²SCAN+rVV10": 1.56, "HSE06-D3(BJ)": 1.65, "rev-vdW-DF2": 1.56, "RPBE": 1.95, "ωB97M-V": 1.75}, {"member": "α-cristobalite SiO₂(101) with 4.9 single silanols per nm²", "r²SCAN+rVV10": 0.25, "CCSD(T) on a cluster": 0.52, "HSE06-D3(BJ)": 0.32, "rev-vdW-DF2": 0.28, "RPBE": 0.68, "ωB97M-V": 0.52}, {"member": "β-Si₃N₄(0001) with 6.0 NH₂ and 6.0 NH per nm²", "r²SCAN+rVV10": 1.16, "CCSD(T) on a cluster": 1.34, "HSE06-D3(BJ)": 1.23, "rev-vdW-DF2": 1.13, "RPBE": 1.39, "ωB97M-V": 1.31}], "agreement": {"margin": 0.03, "all methods but RPBE and CCSD(T) on a cluster": {"on_each_member's_sign": {"agree": 3, "disagree": 0}, "on_each_pair's_order": {"agree": 3, "disagree": 0}}, "all methods": {"on_each_member's_sign": {"agree": 3, "disagree": 0}, "on_each_pair's_order": {"agree": 3, "disagree": 0}}, "HSE06-D3(BJ) against r²SCAN+rVV10": {"on_each_member's_sign": {"agree": 3, "disagree": 0}, "on_each_pair's_order": {"agree": 3, "disagree": 0}, "mean_difference": 0.0767, "mean_absolute_difference_as_percent_of_the_mean_size": 7.7, "mean_absolute_difference_in_changes_between_members_as_percent_of_their_mean_size": 1.5}, "rev-vdW-DF2 against r²SCAN+rVV10": {"on_each_member's_sign": {"agree": 3, "disagree": 0}, "on_each_pair's_order": {"agree": 3, "disagree": 0}, "mean_difference": 0.0, "mean_absolute_difference_as_percent_of_the_mean_size": 2.0, "mean_absolute_difference_in_changes_between_members_as_percent_of_their_mean_size": 4.6}, "ωB97M-V against r²SCAN+rVV10": {"on_each_member's_sign": {"agree": 3, "disagree": 0}, "on_each_pair's_order": {"agree": 3, "disagree": 0}, "mean_difference": 0.203, "mean_absolute_difference_as_percent_of_the_mean_size": 20.5, "mean_absolute_difference_in_changes_between_members_as_percent_of_their_mean_size": 9.2}, "RPBE against r²SCAN+rVV10": {"on_each_member's_sign": {"agree": 3, "disagree": 0}, "on_each_pair's_order": {"agree": 3, "disagree": 0}, "mean_difference": 0.35, "mean_absolute_difference_as_percent_of_the_mean_size": 35.4, "mean_absolute_difference_in_changes_between_members_as_percent_of_their_mean_size": 15.3}, "CCSD(T) on a cluster against r²SCAN+rVV10": {"on_each_member's_sign": {"agree": 2, "disagree": 0}, "on_each_pair's_order": {"agree": 1, "disagree": 0}, "mean_difference": 0.225, "mean_absolute_difference_as_percent_of_the_mean_size": 31.9, "mean_absolute_difference_in_changes_between_members_as_percent_of_their_mean_size": 9.9}}}, {"quantity": "the adsorption energy, in eV", "methods_and_checks": [{"for": ["GaN(10-10), with one NH₂ on each top Ga and one H on each top N"], "about": "Plane-wave PAW DFT on slabs in the DFT code, with no zero-point terms. A learned potential proposed the structures, r²SCAN+rVV10 converged them, and any other method is a single point on those. This sort of step missed our check against measurements. Against 4 measured apparent activation energies, of silanes with silica's OH and of water with Al–CH₃, with zero-point terms added, r²SCAN+rVV10 was off by 0.27 eV on average (31% of their mean size), and too low in 2. On the same structures the error was 0.26 eV (30%) in HSE06-D3(BJ), 0.28 eV (33%) in rev-vdW-DF2, 0.48 eV (56%) in RPBE. Of 5 differences over 0.3 eV between those cases, r²SCAN+rVV10 had the right sign in 3, and was off by 0.45 eV (55%) on average. One reference was measured in supercritical CO₂, and one is our slope through two measured rates. No barrier of a metal precursor, or on a nitride, was checked. As a rough test of energies, one molecule's ligand exchanges in r²SCAN+rVV10 released this share of a whole cycle's measured heat, which includes the film's condensation: 72% for Al₂O₃. RPBE has no dispersion term, so can put a state that dispersion binds, as it does a large adsorbed molecule, far too high. The methods' agreement is therefore also counted without it."}, {"for": ["α-cristobalite SiO₂(101) with 4.9 single silanols per nm²", "β-Si₃N₄(0001) with 6.0 NH₂ and 6.0 NH per nm²"], "about": "Plane-wave PAW DFT on slabs in the DFT code, with no zero-point terms. A learned potential proposed the structures, r²SCAN+rVV10 converged them, and any other method is a single point on those. This sort of step missed our check against measurements. Against 4 measured apparent activation energies, of silanes with silica's OH and of water with Al–CH₃, with zero-point terms added, r²SCAN+rVV10 was off by 0.27 eV on average (31% of their mean size), and too low in 2. On the same structures the error was 0.26 eV (30%) in HSE06-D3(BJ), 0.28 eV (33%) in rev-vdW-DF2, 0.48 eV (56%) in RPBE. Of 5 differences over 0.3 eV between those cases, r²SCAN+rVV10 had the right sign in 3, and was off by 0.45 eV (55%) on average. One reference was measured in supercritical CO₂, and one is our slope through two measured rates. No barrier of a metal precursor, or on a nitride, was checked. As a rough test of energies, one molecule's ligand exchanges in r²SCAN+rVV10 released this share of a whole cycle's measured heat, which includes the film's condensation: 72% for Al₂O₃. RPBE has no dispersion term, so can put a state that dispersion binds, as it does a large adsorbed molecule, far too high. The methods' agreement is therefore also counted without it. A value “on a cluster” is a hybrid's on the slab, corrected to the named method on a cluster that is cut from it, and so isn't independent of that hybrid's."}], "members": [{"member": "GaN(10-10), with one NH₂ on each top Ga and one H on each top N", "r²SCAN+rVV10": -0.48, "HSE06-D3(BJ)": -0.48, "rev-vdW-DF2": -0.42, "RPBE": -0.08, "ωB97M-V": -0.47}, {"member": "α-cristobalite SiO₂(101) with 4.9 single silanols per nm²", "note": "In its adsorbed state a bond of the surface's own has already changed.", "r²SCAN+rVV10": -1.01, "CCSD(T) on a cluster": -1.01, "HSE06-D3(BJ)": -1.06, "rev-vdW-DF2": -0.95, "RPBE": -0.75, "ωB97M-V": -0.97}, {"member": "β-Si₃N₄(0001) with 6.0 NH₂ and 6.0 NH per nm²", "r²SCAN+rVV10": -0.46, "CCSD(T) on a cluster": -0.43, "HSE06-D3(BJ)": -0.45, "rev-vdW-DF2": -0.42, "RPBE": -0.11, "ωB97M-V": -0.43}], "agreement": {"margin": 0.03, "all methods but RPBE and CCSD(T) on a cluster": {"on_each_member's_sign": {"agree": 3, "disagree": 0}, "on_each_pair's_order": {"agree": 2, "disagree": 0, "too_close_to_tell": 1}}, "all methods": {"on_each_member's_sign": {"agree": 3, "disagree": 0}, "on_each_pair's_order": {"agree": 2, "disagree": 0, "too_close_to_tell": 1}}, "HSE06-D3(BJ) against r²SCAN+rVV10": {"on_each_member's_sign": {"agree": 3, "disagree": 0}, "on_each_pair's_order": {"agree": 2, "disagree": 0, "too_close_to_tell": 1}, "mean_difference": -0.0133, "mean_absolute_difference_as_percent_of_the_mean_size": 3.1, "mean_absolute_difference_in_changes_between_members_as_percent_of_their_mean_size": 10.9}, "rev-vdW-DF2 against r²SCAN+rVV10": {"on_each_member's_sign": {"agree": 3, "disagree": 0}, "on_each_pair's_order": {"agree": 2, "disagree": 0, "too_close_to_tell": 1}, "mean_difference": 0.0533, "mean_absolute_difference_as_percent_of_the_mean_size": 8.2, "mean_absolute_difference_in_changes_between_members_as_percent_of_their_mean_size": 3.6}, "ωB97M-V against r²SCAN+rVV10": {"on_each_member's_sign": {"agree": 3, "disagree": 0}, "on_each_pair's_order": {"agree": 2, "disagree": 0, "too_close_to_tell": 1}, "mean_difference": 0.0267, "mean_absolute_difference_as_percent_of_the_mean_size": 4.1, "mean_absolute_difference_in_changes_between_members_as_percent_of_their_mean_size": 5.5}, "RPBE against r²SCAN+rVV10": {"on_each_member's_sign": {"agree": 3, "disagree": 0}, "on_each_pair's_order": {"agree": 2, "disagree": 0, "too_close_to_tell": 1}, "mean_difference": 0.337, "mean_absolute_difference_as_percent_of_the_mean_size": 51.8, "mean_absolute_difference_in_changes_between_members_as_percent_of_their_mean_size": 25.5}, "CCSD(T) on a cluster against r²SCAN+rVV10": {"on_each_member's_sign": {"agree": 2, "disagree": 0}, "on_each_pair's_order": {"agree": 1, "disagree": 0}, "mean_difference": 0.015, "mean_absolute_difference_as_percent_of_the_mean_size": 2.0, "mean_absolute_difference_in_changes_between_members_as_percent_of_their_mean_size": 5.5}}}, {"quantity": "the reaction energy, in eV", "methods_and_checks": [{"for": ["GaN(10-10), with one NH₂ on each top Ga and one H on each top N"], "about": "Plane-wave PAW DFT on slabs in the DFT code, with no zero-point terms. A learned potential proposed the structures, r²SCAN+rVV10 converged them, and any other method is a single point on those. This sort of step missed our check against measurements. Against 4 measured apparent activation energies, of silanes with silica's OH and of water with Al–CH₃, with zero-point terms added, r²SCAN+rVV10 was off by 0.27 eV on average (31% of their mean size), and too low in 2. On the same structures the error was 0.26 eV (30%) in HSE06-D3(BJ), 0.28 eV (33%) in rev-vdW-DF2, 0.48 eV (56%) in RPBE. Of 5 differences over 0.3 eV between those cases, r²SCAN+rVV10 had the right sign in 3, and was off by 0.45 eV (55%) on average. One reference was measured in supercritical CO₂, and one is our slope through two measured rates. No barrier of a metal precursor, or on a nitride, was checked. As a rough test of energies, one molecule's ligand exchanges in r²SCAN+rVV10 released this share of a whole cycle's measured heat, which includes the film's condensation: 72% for Al₂O₃. RPBE has no dispersion term, so can put a state that dispersion binds, as it does a large adsorbed molecule, far too high. The methods' agreement is therefore also counted without it."}, {"for": ["α-cristobalite SiO₂(101) with 4.9 single silanols per nm²", "β-Si₃N₄(0001) with 6.0 NH₂ and 6.0 NH per nm²"], "about": "Plane-wave PAW DFT on slabs in the DFT code, with no zero-point terms. A learned potential proposed the structures, r²SCAN+rVV10 converged them, and any other method is a single point on those. This sort of step missed our check against measurements. Against 4 measured apparent activation energies, of silanes with silica's OH and of water with Al–CH₃, with zero-point terms added, r²SCAN+rVV10 was off by 0.27 eV on average (31% of their mean size), and too low in 2. On the same structures the error was 0.26 eV (30%) in HSE06-D3(BJ), 0.28 eV (33%) in rev-vdW-DF2, 0.48 eV (56%) in RPBE. Of 5 differences over 0.3 eV between those cases, r²SCAN+rVV10 had the right sign in 3, and was off by 0.45 eV (55%) on average. One reference was measured in supercritical CO₂, and one is our slope through two measured rates. No barrier of a metal precursor, or on a nitride, was checked. As a rough test of energies, one molecule's ligand exchanges in r²SCAN+rVV10 released this share of a whole cycle's measured heat, which includes the film's condensation: 72% for Al₂O₃. RPBE has no dispersion term, so can put a state that dispersion binds, as it does a large adsorbed molecule, far too high. The methods' agreement is therefore also counted without it. A value “on a cluster” is a hybrid's on the slab, corrected to the named method on a cluster that is cut from it, and so isn't independent of that hybrid's."}], "members": [{"member": "GaN(10-10), with one NH₂ on each top Ga and one H on each top N", "r²SCAN+rVV10": -0.78, "HSE06-D3(BJ)": -0.74, "rev-vdW-DF2": -0.73, "RPBE": -0.71, "ωB97M-V": -0.74}, {"member": "α-cristobalite SiO₂(101) with 4.9 single silanols per nm²", "r²SCAN+rVV10": -0.81, "HSE06-D3(BJ)": -0.76, "rev-vdW-DF2": -0.76, "RPBE": -0.73, "ωB97M-V": -0.7}, {"member": "β-Si₃N₄(0001) with 6.0 NH₂ and 6.0 NH per nm²", "r²SCAN+rVV10": -0.89, "HSE06-D3(BJ)": -0.85, "rev-vdW-DF2": -0.85, "RPBE": -0.81, "ωB97M-V": -0.82}], "agreement": {"margin": 0.03, "all methods but RPBE": {"on_each_member's_sign": {"agree": 3, "disagree": 0}, "on_each_pair's_order": {"agree": 2, "disagree": 0, "too_close_to_tell": 1}}, "all methods": {"on_each_member's_sign": {"agree": 3, "disagree": 0}, "on_each_pair's_order": {"agree": 2, "disagree": 0, "too_close_to_tell": 1}}, "HSE06-D3(BJ) against r²SCAN+rVV10": {"on_each_member's_sign": {"agree": 3, "disagree": 0}, "on_each_pair's_order": {"agree": 2, "disagree": 0, "too_close_to_tell": 1}, "mean_difference": 0.0433, "mean_absolute_difference_as_percent_of_the_mean_size": 5.2, "mean_absolute_difference_in_changes_between_members_as_percent_of_their_mean_size": 9.1}, "rev-vdW-DF2 against r²SCAN+rVV10": {"on_each_member's_sign": {"agree": 3, "disagree": 0}, "on_each_pair's_order": {"agree": 2, "disagree": 0, "too_close_to_tell": 1}, "mean_difference": 0.0467, "mean_absolute_difference_as_percent_of_the_mean_size": 5.6, "mean_absolute_difference_in_changes_between_members_as_percent_of_their_mean_size": 9.1}, "ωB97M-V against r²SCAN+rVV10": {"on_each_member's_sign": {"agree": 3, "disagree": 0}, "on_each_pair's_order": {"agree": 2, "disagree": 0, "too_close_to_tell": 1}, "mean_difference": 0.0733, "mean_absolute_difference_as_percent_of_the_mean_size": 8.9, "mean_absolute_difference_in_changes_between_members_as_percent_of_their_mean_size": 63.6}, "RPBE against r²SCAN+rVV10": {"on_each_member's_sign": {"agree": 3, "disagree": 0}, "on_each_pair's_order": {"agree": 2, "disagree": 0, "too_close_to_tell": 1}, "mean_difference": 0.0767, "mean_absolute_difference_as_percent_of_the_mean_size": 9.3, "mean_absolute_difference_in_changes_between_members_as_percent_of_their_mean_size": 9.1}}}]}